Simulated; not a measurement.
{"material": "amorphous Si₄₇B₂₉Al₁₆Ge₈ oxide", "nominal_atomic_percent": {"Al": 5.77, "B": 10.45, "Ge": 2.88, "O": 63.96, "Si": 16.94}, "how_its_cells_were_made": "The learned potential PET-MAD-S 1.6 cooled 6 melts of about 100 atoms (starting temperature 4000 to 4500 K) at 110 to 120 K/ps, with its pressure corrected to DFT's, to 45% of their starting temperature, and then to 300 K in a few ps. VASP, in r²SCAN+rVV10 without spin, then relaxed each glass's atoms and volume at 0 K. Springs kept the hot anions from pairing. So fast a quench leaves more disorder than a real glass has, and the composition may really crystallise or unmix.", "cells": 6, "density": {"method": "The volume that VASP's r²SCAN+rVV10 gave after the learned potential's quench.", "known_error": "It was 4% from the measured density (root mean square) in 45 oxide glasses and dense films.", "g_per_cm3": 2.31}, "thermal_conductivity": {"method": "Calculated by the harmonic theory of Allen and Feldman, in r²SCAN+rVV10 without spin, by our plane-wave PAW DFT code. That relaxed each cell's atoms again at its volume, to 0.003 eV/Å, and found its force constants by perturbation theory, at 500 eV and Γ. They were interpolated to 4×4×4 wavevectors, with the long-ranged forces of the Born charges. A mode's diffusivity sums its couplings to the others by the heat flux, and we gave that sum's delta function a Gaussian's standard deviation of 1.6 to 1.7 meV, which is four spacings of the lower half of the modes. The modes have Bose–Einstein statistics, and the structure is frozen at every temperature. Anharmonicity, the long free paths of sound waves, any electrons' heat and a film's interfaces are left out.", "known_error": "It usually reads low, and it failed its check on films. For about 55 bulk oxide glasses at room temperature, it gave a median 0.8 of the measured value, and 0.65 to 1.1 for eight in ten. About a quarter of those were measured as diffusivities, which we multiplied by our own heat capacities. For 19 oxide and nitride films the median was 0.8 too, but that range was 0.5 to 1.6, and it predicted the changes between one laboratory's films no better than assuming none. In–Zn and In–Ga–Zn oxides read 0.45 to 0.75, and no oxide of Hf or Zr could be checked. Other temperatures are nearly unchecked, and the cold values can be much lower still, as Si₃N₄'s was at 100 K.", "numerical_tests": "In tests on three to fourteen oxide cells each, other k-points, a higher cutoff or HSE06 moved the value at 300 K by under 2%. Twice the atoms moved Al₂O₃'s by 2%, and SiO₂'s by −1 ± 8%. VASP's force constants, with our own sum, agreed within 3% in two cells.", "at_300_k_w_per_m_k": 0.738, "its_standard_error_over_the_cells": 0.02, "by_cell_at_300_k_w_per_m_k": {"1": 0.826, "2": 0.696, "3": 0.779, "4": 0.711, "5": 0.659, "6": 0.756}, "thermal_diffusivity_at_300_k_mm2_per_s": 0.432, "by_temperature_w_per_m_k": {"100 K": 0.382, "150 K": 0.521, "200 K": 0.616, "250 K": 0.686, "300 K": 0.738, "400 K": 0.81, "500 K": 0.857, "600 K": 0.887}}, "minimum_thermal_conductivity": {"method": "Cahill and Pohl's formula, for comparison, with the speeds of sound from Voigt's averages of VASP's r²SCAN+rVV10 elastic constants. For those a learned potential proposed how the ions follow a strain.", "known_error": "For about 75 oxides and nitrides, the value at 300 K was a median 1.0 times the measured one, and 0.7 to 1.6 for eight in ten. Such cells' Young's moduli average about a fifth under the measured ones, so the speeds are probably a tenth low.", "longitudinal_and_transverse_speeds_km_per_s": [5.38, 3.16], "at_300_k_w_per_m_k": 0.98, "at_high_temperature_w_per_m_k": 1.1}, "thermodynamics": {"method": "Our harmonic sums over the same r²SCAN+rVV10 modes of our DFT code, at constant volume.", "known_error": "They weren't checked against measurements. They leave out anharmonicity, expansion, the glass transition and the configurational entropy.", "heat_capacity_j_per_g_k": {"100 K": 0.273, "150 K": 0.419, "200 K": 0.544, "250 K": 0.649, "300 K": 0.739, "400 K": 0.878, "500 K": 0.975, "600 K": 1.04}, "vibrational_entropy_at_300_k_j_per_k_and_mole_of_atoms": 14.3, "zero_point_energy_mev_per_atom": 107.0}, "vibrations": {"method": "Our sums over the same harmonic r²SCAN+rVV10 modes and Allen–Feldman diffusivities of our DFT code, with the cells pooled. A participation ratio is 1 where all atoms share a mode's energy equally.", "known_error": "They weren't checked against measurements. In four cells of various glasses, VASP's wavenumbers agreed within about 5 cm⁻¹ (root mean square). So small a cell describes the lowest band poorly, and overstates a localised mode's participation ratio.", "columns": ["per cent of the modes", "their mean diffusivity in mm²/s", "per cent of the conductivity at 300 K", "their mean participation ratio at Γ", "per cent of the infrared intensity at Γ, by the Born charges of every cell"], "by_wavenumber_per_cm": {"0 to 100": [6.8, 0.765, 20.3, 0.43, 0.1], "100 to 200": [11.6, 0.633, 27.9, 0.45, 0.5], "200 to 300": [11.8, 0.482, 20.1, 0.43, 1.5], "300 to 400": [11.6, 0.377, 13.7, 0.43, 3.9], "400 to 500": [9.2, 0.286, 7.3, 0.4, 6.2], "500 to 600": [6.6, 0.215, 3.3, 0.31, 4.1], "600 to 700": [7.8, 0.204, 3.0, 0.26, 5.2], "700 to 800": [6.6, 0.213, 2.1, 0.27, 5.3], "800 to 900": [5.3, 0.114, 0.7, 0.18, 6.4], "900 to 1000": [3.8, 0.087, 0.3, 0.11, 8.4], "1000 to 1100": [5.7, 0.14, 0.5, 0.14, 18.6], "1100 to 1200": [5.9, 0.208, 0.6, 0.15, 14.9], "1200 to 1300": [2.2, 0.133, 0.1, 0.08, 5.6], "1300 to 1400": [2.1, 0.145, 0.1, 0.07, 8.5], "1400 to 1500": [1.8, 0.204, 0.1, 0.06, 7.3], "1500 to 1600": [0.9, 0.07, 0.0, 0.04, 3.0], "1600 to 1700": [0.1, 0.044, 0.0, 0.02, 0.5]}}, "dielectric_response": {"method": "Perturbation theory in r²SCAN+rVV10 by our DFT code, on a shifted 2×2×2 mesh, with the ions' part from the harmonic modes at Γ. One soft mode can dominate that part in a cell, so these are medians over every cell.", "known_error": "These weren't themselves checked against measurements. In 356 oxide cells both constants were a median 2% above those of a method in VASP, whose static constant erred by about 25% against measured oxides. That one was 1.6 to 1.8 times too high for five of nine films with much La or Zr, and only 0.4 to 0.6 of the four highest measured constants, those of Nb₂O₅, SrTa₂O₆, LaLuO₃ and a bismuth borate.", "electronic_dielectric_constant": 2.23, "static_dielectric_constant": 4.38, "mean_born_charges_e": {"Al": 2.71, "B": 2.21, "Ge": 3.15, "O": -1.59, "Si": 3.2}}, "run_times": ["r²SCAN+rVV10 relaxation, perturbation theory with a field and Allen–Feldman sums in our DFT code, 6 runs (100 to 102 atoms): 382 to 833 s each on 16 vCPUs (AMD EPYC)."]}